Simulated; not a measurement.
{"formula": "Sr4Pd2In3", "space_group": "C2/m", "property": "optical response and colour of a metal", "method": {"name": "r²SCAN", "program": "dft", "known_error": "In our tests on 21 metals, its reflectance near 633 nm missed the measured one by 4 percentage points in the median, but by 19 to 28 in copper, TiN and AuAl₂, and in an earlier test by 38 in VN."}, "notes": ["The spectrum is that of independent particles, without local fields or spin–orbit coupling. The free electrons' damping isn't calculated, but taken as 0.1 eV. The transitions between bands are smeared by 0.1 eV, and their lifetimes, which would smooth peaks and dips, are left out.", "A reflectance is a flat surface's at normal incidence, and the colour is that of its mirror reflection in daylight. They and ε are means over polarisations. The film is free-standing and has that mean ε, and the sunlight is AM1.5G. The sphere is far smaller than the wavelength, and a value for a range is a mean over photon energy.", "The lowest plasmon is taken as the first energy at which ε₁ rises through zero with an ε₂ under 2, or under 5 if that zero is sharp. The strongest peak of energy loss can lie far higher. Over 8 eV ε₁ often grazes zero, so the plasmon can be many eV wide, and another zero could have counted. Its energy hasn't been tested against measurement."], "values": {"unscreened_plasma_energy_of_free_electrons_eV": 2.99, "least_unscreened_plasma_energy_over_polarisations_eV": 2.41, "polarisation_of_plasmon_and_onset": "in the direction in which the crystal conducts best", "lowest_plasmon_eV": 9.93, "interband_onset_eV": null, "reflectance_percent": {"450 nm": 47, "550 nm": 62, "633 nm": 67, "650 nm": 67}, "permittivity_at_633_nm": {"ε1": -9.5, "ε2": 11}, "interband_ε2": {"0.5 eV": 73, "0.75 eV": 45, "1 eV": 34, "1.25 eV": 21, "1.5 eV": 21, "2 eV": 11, "3 eV": 5.6, "5 eV": 3.4}, "plasmonic_quality_−ε1/ε2_at_633_nm": 0.84, "colour_CIELAB": {"L*": 83, "a*": 1, "b*": 13, "C*": 13}, "sunlight_absorbed_by_an_opaque_piece_percent": 37, "daylight_through_a_10_nm_film_percent": 43, "width_of_hyperbolic_range_eV": 0.0, "absorption_of_a_small_sphere_in_water_um2_per_um3": {"400 to 700 nm": 35, "700 to 1350 nm": 5.4}, "mean_interband_ε2_from_800_to_2500_nm": 35}, "structure": {"cell": {"a": 17.103, "b": 4.326, "c": 8.018, "beta": 111.53}, "sites": [["Sr", "4i", 0.2265, 0, 0.1754], ["Sr", "4i", 0.4225, 0, 0.6296], ["Pd", "4i", 0.4067, 0, 0.0575], ["In", "2a", 0, 0, 0], ["In", "4i", 0.0977, 0, 0.7227]], "relaxed_in": "r²SCAN", "starting_structure": "a calculated one from the Alexandria database"}, "ground_state": {"method": "r²SCAN", "program": "dft", "energy_above_hull_meV_per_atom": 79, "magnetic_order": "none"}, "notes_on_the_results": {"notes": ["The free electrons' plasma energy is 2.99 eV (3.7 along b, 2.7 at 6° from c and 2.4 nearly perpendicular to the bc plane). The plasmon is given for light polarised in the direction in which the crystal conducts best. With the transitions between bands, the lowest plasmon lies at 9.93 eV, where that polarisation's ε₁ rises through zero and ε₂, with the free electrons' part, is 0.66.", "For light polarised in the direction in which the crystal conducts best, the ε₂ of the transitions between bands is already over 1 at 0.3 eV, the lowest energy that is looked at, so no onset is given. A clear window, in which it stays under 1 just above the plasmon, is looked for only where the plasmon lies under 5 eV.", "At 633 nm, depending on the polarisation, the reflectance runs from 61 to 71%, a contrast of 10 points.", "The absorption of a small sphere of it in water has no strong, clear peak between 0.5 and 5 eV, but rises to 116 μm² per μm³ by 5 eV. The sphere's plasmon needs ε₁ near −3.5 and a small ε₂.", "From 0.57 eV to 1.51 eV, ε₁ is negative for one polarisation and positive for another, and that is the widest of several such stretches. But to count as hyperbolic it has to be larger in size than ε₂ in both, and no such range is 0.05 eV wide. Within that stretch it comes nearest at 0.76 eV, where ε is −40 + 61i along b and 9.7 + 30i at 38° from a."]}, "run_times": {"this_property": ["r²SCAN single point with independent-particle optics (9 atoms, 240 k-points, 120-point k-mesh for the optics, 164 bands, k·p interpolation between the k-points): 48 s on 16 vCPUs (AMD EPYC)."]}}